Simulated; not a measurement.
{"formula": "NaNO2", "space_group": "Imm2", "property": "the elastic constants, and the bulk, shear and Young's moduli, in a hybrid", "method": {"name": "small strains in a hybrid, starting from the crystal as relaxed in r²SCANh", "program": "dft", "run_in": "r²SCANh", "as_run": ["The DFT code strained the relaxed crystal in r²SCANh. Its stresses are corrected for a coarse k-mesh by runs of r²SCAN."], "by_quantity": ["bulk modulus: r²SCANh, Hill's mean"], "in_general": "The crystal is strained slightly along each independent direction, in the hybrid that relaxed it and its own magnetic order. Each cell's atoms are relaxed on a coarse k-mesh, and r²SCAN's change of stress on a fine one corrects for that, except in a magnetic or correlated insulator, or where a strain nearly closes r²SCAN's gap. The moduli are Hill's means at 0 K. The DFT code relaxes the crystal and each strained cell's atoms, and gives the stresses. Our own scripts combine them and fit the constants."}, "notes": ["The DFT code strained the relaxed crystal in r²SCANh. Its stresses are corrected for a coarse k-mesh by runs of r²SCAN."], "caution": "Some of these results are doubtful; see the notes after them.", "structure": {"cell": {"a": 3.484, "b": 5.372, "c": 5.506}, "sites": [["Na", "2a", 0, 0, 0], ["N", "2a", 0, 0, 0.4647], ["O", "4d", 0, 0.1955, 0.5875]], "relaxed_in": "r²SCANh", "starting_structure": "a measured one from the Crystallography Open Database"}, "values": {"bulk_modulus_in_GPa": 31, "shear_modulus_in_GPa": 13, "Young's_modulus_in_GPa": 35}, "notes_on_the_results": {"notes": ["Elastic constants in GPa (atoms relaxed under strains of about 1%, x along a and y in the plane of a and b): C₁₁ = 37.8, C₁₂ = 24.6, C₁₃ = 11.8, C₂₂ = 80.7, C₂₃ = 15.2, C₃₃ = 72.1, C₄₄ = 15.4, C₅₅ = 5.5, C₆₆ = 10.4.", "A polycrystal, by Hill's mean: bulk modulus 30.8 GPa, shear modulus 13.3 GPa, Young's modulus 34.9 GPa, Poisson's ratio 0.31. The crystal is so anisotropic that the mean is only a rough guide, since Reuss's and Voigt's bounds put the shear modulus between 11.1 and 15.5 GPa.", "Held at the hybrid's lattice and not its own, and with its atoms relaxed, r²SCAN gives a bulk modulus of 31.5 GPa and a shear modulus of 13.0 GPa."]}, "run_times": {"this_calculation": ["r²SCAN relaxation in a fixed cell for the elastic constants, 7 runs (4 atoms, 384 k-points): from 10 s (4 steps) to 23 s (5 steps) on 4 vCPUs, summing to 2.1 min.", "r²SCANh relaxation in a fixed cell for the elastic constants, 6 runs (4 atoms, 144 k-points): from 33 s (3 steps) to 47 s (4 steps) on 16 vCPUs (AMD EPYC), summing to 3.9 min.", "r²SCAN single point for the elastic constants, 12 runs (4 atoms): from 3 s (144 k-points) to 5 s (384 k-points) on 4 vCPUs (Intel Xeon), summing to 44 s.", "Together these used 73 vCPU-minutes."]}}